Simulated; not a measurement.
{"material": "Sc₃CoC₄ on 6H-SiC(0001)", "family": "contacts to silicon carbide", "design": {"semiconductor": "6H-SiC", "face": "(0001)", "contact": "Sc3CoC4"}, "name": "Sc₃CoC₄ on 6H-SiC(0001)", "semiconductor": "6H-SiC", "semiconductor_face": "(0001)", "contact": "Sc3CoC4", "contact_structure": "relaxed from COD 4109719", "contact_space_group": "Immm", "spin": "none, so any magnetic order is left out", "terminating_element": null, "segregated_element": null, "method": "Periodic cells of alternating semiconductor and contact, each with two interfaces and its own orientation of the contact, which takes the strain. The learned potential PET-MAD chose each cell's endings and arrangement. Our DFT code then relaxed all but the semiconductor's middle in r²SCAN (PAW, 480 eV). A barrier joins r²SCAN's Fermi level to the bulk's HSE06 band edges through the electrostatic potential in that middle, with spin–orbit coupling in the valence edge. It is the named face's, and the interface energy is the mean of that face's and the opposite one's. The interface energy is against the bulk semiconductor and the strained contact, whose strain energy is the learned potential's, at the chemical potentials given, which are in the middle of any range that is left free, and against the pure element for any added atoms. That with no reservoir has each cell at the potentials that favour it least, of those that the two crystals allow. A relaxation has settled once its forces are under 0.12 eV/Å and the next step promises under 0.03 eV, or once they are under 0.35 eV/Å and two steps have gained under 0.03 eV.", "check_against_measurements": {"summary": "This method failed its comparison with measurements on such contacts. Against 8 published barriers of cleanly laid or reacted contacts on bare 6H-SiC, it was 0.39 eV off (root mean square), and 0.18 eV too high on average. Seven more, on oxygen-covered 3C-SiC, were 0.71 eV too low. Over all 15, the difference between two contacts was 0.51 eV off, which is worse than the 0.41 eV of predicting none, and had the right sign in only 12 of 23 pairs that differ by 0.2 eV or more. Most compounds, and interface energies, are unchecked. The calculated gaps are 0.11 to 0.14 eV under the measured ones in Hara's thesis (Kyoto University). So these values are this method's, and aren't known to be a real contact's.", "properties": {}}, "notes": ["on this polar face the barrier is rough, as the potential's slope in the semiconductor's middle is followed in a straight line to the face", "every interface is clean and at 0 K; the search lets the outer 3 to 4 Å of each crystal mix, which for a reactive metal can take up most or all of the contact, as that may be only 11 Å thick", "the search is short and can miss the lowest arrangement, and the barriers have no image lowering or band bending", "the k-mesh is shifted to leave out the zone's centre, so states at a band's very edge aren't sampled; a negative barrier means that the Fermi level lies in the band, and its size is rough", "VASP supplied the band edges' small steps from the k-mesh to the true extrema, and the spin–orbit shift", "the search could add or remove outer atoms, so the element that meets the contact needn't be the one that usually ends this face"], "electron_barrier_eV": 1.02, "hole_barrier_eV": 1.89, "hse06_band_gap_eV": 2.91, "interface_energy_J_per_m2": 1.44, "interface_energy_with_no_reservoir_J_per_m2": 2.34, "values_are": "means over the cells", "cells_without_a_result": 0, "barrier_standard_error_eV": 0.17, "barrier_standard_error_is": "from these cells' scatter", "chemical_potentials_against_the_elements_eV": {"Si": -0.36, "C": -0.36, "Sc": -0.58, "Co": -1.73}, "cells": [{"contact_face": "(001)", "contact_strains_percent": [0.6, -3.7], "area_angstrom2": 57.4, "formula": "C107Co9Sc37Si63", "electron_barrier_eV": 1.34, "hole_barrier_eV": 1.57, "interface_energy_J_per_m2": 1.37, "rough_electron_barrier_at_the_opposite_face_eV": 1.16, "k_mesh": [6, 4, 1], "largest_force_eV_per_angstrom": 0.098, "relaxation_settled": true, "thickest_mixed_layer_angstrom": 0.0, "contact_atoms": 90, "contact_atoms_over_3.6_angstrom_from_the_semiconductors": 71, "structure_from_the_learned_potential": {"lattice_angstrom": [[0.0, 5.329, 0.0], [-10.768, -2.664, 0.0], [0.71, -1.773, 40.939]], "species": ["Sc", "Sc", "Sc", "Sc", "C", "C", "C", "C", "C", "C", "C", "C", "Co", "Sc", "Sc", "Sc", "Sc", "Sc", "C", "C", "C", "C", "C", "C", "C", "Si", "Si", "Si", "Si", "Si", "Si", "Si", "C", "C", "C", "C", "C", "C", "C", "Si", "Si", "Si", "Si", "Si", "Si", "Si", "C", "C", "C", "C", "C", "C", "C", "Si", "Si", "Si", "Si", "Si", "Si", "Si", "C", "C", "C", "C", "C", "C", "C", "Si", "Si", "Si", "Si", "Si", "Si", "Si", "C", "C", "C", "C", "C", "C", "C", "Si", "Si", "Si", "Si", "Si", "Si", "Si", "C", "C", "C", "C", "C", "C", "C", "Si", "Si", "Si", "Si", "Si", "Si", "Si", "C", "C", "C", "C", "C", "C", "C", "Si", "Si", "Si", "Si", "Si", "Si", "Si", "C", "C", "C", "C", "C", "C", "C", "Si", "Si", "Si", "Si", "Si", "Si", "Si", "C", "C", "C", "C", "C", "C", "C", "Si", "Si", "Si", "Si", "Si", "Si", "Si", "C", "C", "C", "C", "Sc", "Sc", "Sc", "Sc", "Sc", "Sc", "Sc", "Sc", "C", "C", "C", "C", "C", "C", "C", "C", "Co", "Co", "Co", "Co", "Sc", "Sc", "Sc", "Sc", "C", "C", "C", "C", "C", "C", "C", "C", "Sc", "Sc", "Sc", "Sc", "Sc", "Sc", "Sc", "Sc", "C", "C", "C", "C", "C", "C", "C", "C", "Co", "Co", "Co", "Co", "Sc", "Sc", "Sc", "Sc", "C", "C", "C", "C", "C", "C", "C", "C", "Sc", "Sc", "Sc", "Sc"], "cartesian_positions_angstrom": [[-0.063, 4.128, -14.585], [-8.144, -1.789, -14.612], [-5.562, 0.161, -14.584], [-2.774, 2.163, -14.556], [-10.198, -1.488, -13.946], [-5.92, 3.352, -13.941], [-7.683, 0.439, -13.891], [-8.665, 1.436, -13.833], [-5.016, 2.317, -13.782], [-3.19, 0.053, -13.659], [-2.309, 4.321, -13.588], [-0.497, 1.959, -13.584], [-4.233, 1.21, -12.496], [-6.892, 2.005, -12.284], [-4.44, 3.999, -12.181], [-9.211, -0.067, -12.16], [-0.085, 0.133, -11.983], [-1.674, 2.736, -11.905], [-4.616, 0.803, -10.472], [-9.244, -1.747, -10.478], [-0.016, 3.603, -10.463], [-7.705, 0.874, -10.449], [-6.104, 3.481, -10.431], [-1.514, 0.94, -10.391], [-3.102, 3.555, -10.334], [-7.635, -0.914, -9.845], [-9.201, 1.805, -9.795], [-3.124, 1.741, -9.785], [-6.118, 1.723, -9.749], [-1.596, 4.505, -9.737], [-10.756, -0.842, -9.721], [-4.635, -0.922, -9.661], [-7.69, -0.894, -7.916], [-9.234, 1.788, -7.9], [-3.084, 1.764, -7.875], [-6.151, 1.755, -7.866], [-1.536, 4.452, -7.86], [-10.76, -0.869, -7.856], [-4.624, -0.893, -7.811], [-7.69, 2.668, -7.257], [-9.213, 0.009, -7.253], [-1.548, 2.667, -7.24], [-10.762, -2.657, -7.237], [-4.616, 2.646, -7.22], [-6.172, -0.01, -7.222], [-3.078, 0.005, -7.213], [-9.226, 0.004, -5.357], [-6.161, -0.004, -5.338], [-7.692, 2.666, -5.358], [-3.077, -0.001, -5.333], [-4.618, 2.658, -5.337], [0.002, 0.002, -5.349], [-1.541, 2.665, -5.349], [0.003, 1.78, -4.724], [-7.695, -0.89, -4.717], [-9.227, 1.778, -4.722], [-4.619, -0.891, -4.715], [-6.158, 1.774, -4.717], [-1.536, 4.441, -4.717], [-3.077, 1.776, -4.713], [0.0, 1.776, -2.831], [-7.692, -0.888, -2.831], [-9.23, 1.776, -2.831], [-4.615, -0.888, -2.831], [-6.153, 1.776, -2.831], [-1.538, 4.441, -2.831], [-3.077, 1.776, -2.831], [-1.538, 0.888, -2.204], [-9.23, -1.776, -2.204], [0.0, 3.553, -2.204], [-6.153, 3.553, -2.204], [-7.692, 0.888, -2.204], [-3.077, 3.553, -2.204], [-4.615, 0.888, -2.204], [-1.538, 0.888, -0.317], [-9.23, -1.776, -0.317], [0.0, 3.553, -0.317], [-6.153, 3.553, -0.317], [-7.692, 0.888, -0.317], [-3.077, 3.553, -0.317], [-4.615, 0.888, -0.317], [-9.23, 0.0, 0.314], [-6.153, 0.0, 0.314], [-7.692, 2.664, 0.314], [-3.077, 0.0, 0.314], [-4.615, 2.664, 0.314], [0.0, 0.0, 0.314], [-1.538, 2.664, 0.314], [-9.23, 0.0, 2.206], [-6.153, 0.0, 2.206], [-7.692, 2.664, 2.206], [-3.077, 0.0, 2.206], [-4.615, 2.664, 2.206], [0.0, 0.0, 2.206], [-1.538, 2.664, 2.206], [-1.538, 0.888, 2.831], [-9.23, -1.776, 2.831], [0.0, 3.553, 2.831], [-6.153, 3.553, 2.831], [-7.692, 0.888, 2.831], [-3.077, 3.553, 2.831], [-4.615, 0.888, 2.831], [-1.539, 0.88, 4.739], [-9.241, -1.769, 4.718], [-0.009, 3.547, 4.729], [-6.149, 3.562, 4.71], [-7.695, 0.904, 4.706], [-3.067, 3.547, 4.734], [-4.603, 0.885, 4.718], [-0.011, 1.772, 5.37], [-7.696, -0.872, 5.311], [-9.246, 1.782, 5.329], [-4.604, -0.893, 5.348], [-6.141, 1.781, 5.314], [-1.536, 4.436, 5.383], [-3.071, 1.772, 5.374], [-7.7, -0.865, 7.177], [-6.135, 1.777, 7.181], [-9.252, 1.786, 7.211], [-4.598, -0.901, 7.238], [-3.074, 1.772, 7.286], [-0.016, 1.775, 7.286], [-1.53, 4.44, 7.306], [-7.684, 2.672, 7.733], [-6.142, -0.0, 7.802], [-9.237, 0.015, 7.844], [-4.622, 2.656, 7.89], [-3.083, -0.008, 7.924], [-10.758, 2.67, 7.934], [-1.552, 2.668, 7.952], [-7.668, 2.676, 9.558], [-6.138, -0.006, 9.665], [-9.234, 0.04, 9.744], [-4.658, 2.635, 9.81], [-3.103, -0.028, 9.831], [-1.559, 2.68, 9.895], [-10.71, -2.636, 9.913], [-7.686, -0.909, 10.197], [-6.246, 1.75, 10.301], [-9.074, 1.809, 10.344], [-3.128, 1.737, 10.49], [-1.539, 4.498, 10.512], [-4.686, -0.927, 10.504], [-10.739, -0.816, 10.526], [-6.91, 1.621, 12.124], [-8.285, 1.945, 12.154], [-4.89, -1.002, 12.348], [-10.732, -0.717, 12.372], [-1.932, 2.924, 12.727], [-10.303, 2.44, 12.75], [-7.159, -1.071, 12.798], [-4.845, 1.21, 12.826], [-7.54, 1.692, 14.312], [-2.078, 0.407, 14.301], [-10.144, -0.308, 14.385], [-4.679, 3.802, 14.404], [-7.884, -0.413, 15.045], [-2.458, 3.652, 15.062], [-4.25, 0.585, 15.088], [-6.978, -1.528, 15.079], [-1.626, 2.493, 15.081], [-10.638, -2.415, 15.095], [-9.732, 1.822, 15.091], [-5.22, 1.637, 15.095], [-0.763, 1.362, 16.576], [-8.783, 0.731, 16.573], [-3.344, -0.537, 16.577], [-6.127, 2.707, 16.566], [-0.719, 4.034, 16.608], [-8.803, -1.94, 16.591], [-3.411, 2.105, 16.599], [-6.098, 0.057, 16.575], [-10.602, -2.381, 18.075], [-7.907, -0.378, 18.062], [-2.515, 3.633, 18.083], [-5.214, 1.622, 18.067], [-1.613, 2.5, 18.086], [-9.682, 1.834, 18.077], [-4.287, 0.518, 18.07], [-6.991, -1.496, 18.062], [-2.062, 0.4, 18.875], [-10.144, -0.277, 18.857], [-4.756, 3.735, 18.847], [-7.448, 1.725, 18.852], [-10.145, 2.388, 20.335], [-7.45, -0.939, 20.32], [-2.063, 3.064, 20.335], [-4.752, 1.07, 20.33], [-1.604, -0.158, 21.129], [-9.688, -0.831, 21.114], [-4.286, 3.181, 21.11], [-6.993, 1.171, 21.107], [-10.604, 0.284, 21.12], [-7.907, 2.287, 21.109], [-2.513, 0.962, 21.128], [-5.203, -1.035, 21.105], [-0.735, 4.052, 22.621], [-8.787, -1.932, 22.595], [-3.384, 2.083, 22.613], [-6.107, 0.063, 22.584], [-0.717, 1.39, 22.63], [-8.808, 0.723, 22.599], [-3.404, -0.594, 22.617], [-6.091, 2.73, 22.588], [-10.618, 0.288, 24.123], [-7.894, 2.296, 24.067], [-2.507, 0.968, 24.132], [-5.219, -1.05, 24.095], [-1.609, -0.165, 24.136], [-9.7, -0.83, 24.122], [-4.285, 3.182, 24.104], [-6.984, 1.185, 24.072], [-2.062, 3.066, 24.916], [-10.128, 2.378, 24.833], [-4.744, 1.062, 24.808], [-7.464, -0.912, 24.821]]}, "structure_relaxed_in_r2scan": {"lattice_angstrom": [[0.0, 5.329, 0.0], [-10.768, -2.664, 0.0], [0.644, -1.703, 40.957]], "species": ["Sc", "Sc", "Sc", "Sc", "C", "C", "C", "C", "C", "C", "C", "C", "Co", "Sc", "Sc", "Sc", "Sc", "Sc", "C", "C", "C", "C", "C", "C", "C", "Si", "Si", "Si", "Si", "Si", "Si", "Si", "C", "C", "C", "C", "C", "C", "C", "Si", "Si", "Si", "Si", "Si", "Si", "Si", "C", "C", "C", "C", "C", "C", "C", "Si", "Si", "Si", "Si", "Si", "Si", "Si", "C", "C", "C", "C", "C", "C", "C", "Si", "Si", "Si", "Si", "Si", "Si", "Si", "C", "C", "C", "C", "C", "C", "C", "Si", "Si", "Si", "Si", "Si", "Si", "Si", "C", "C", "C", "C", "C", "C", "C", "Si", "Si", "Si", "Si", "Si", "Si", "Si", "C", "C", "C", "C", "C", "C", "C", "Si", "Si", "Si", "Si", "Si", "Si", "Si", "C", "C", "C", "C", "C", "C", "C", "Si", "Si", "Si", "Si", "Si", "Si", "Si", "C", "C", "C", "C", "C", "C", "C", "Si", "Si", "Si", "Si", "Si", "Si", "Si", "C", "C", "C", "C", "Sc", "Sc", "Sc", "Sc", "Sc", "Sc", "Sc", "Sc", "C", "C", "C", "C", "C", "C", "C", "C", "Co", "Co", "Co", "Co", "Sc", "Sc", "Sc", "Sc", "C", "C", "C", "C", "C", "C", "C", "C", "Sc", "Sc", "Sc", "Sc", "Sc", "Sc", "Sc", "Sc", "C", "C", "C", "C", "C", "C", "C", "C", "Co", "Co", "Co", "Co", "Sc", "Sc", "Sc", "Sc", "C", "C", "C", "C", "C", "C", "C", "C", "Sc", "Sc", "Sc", "Sc"], "cartesian_positions_angstrom": [[-0.004, 4.111, -14.594], [-8.087, -1.846, -14.618], [-5.48, 0.089, -14.661], [-2.737, 2.091, -14.587], [-10.197, -1.608, -13.951], [-5.854, 3.24, -13.971], [-7.704, 0.296, -13.899], [-8.516, 1.399, -13.889], [-4.923, 2.215, -13.873], [-3.274, -0.028, -13.83], [-2.322, 4.306, -13.659], [-0.401, 1.971, -13.562], [-4.211, 1.137, -12.468], [-6.731, 1.871, -12.307], [-4.434, 3.939, -12.227], [-9.187, -0.062, -12.126], [-0.093, 0.158, -12.005], [-1.614, 2.789, -11.917], [-4.631, 0.834, -10.457], [-9.254, -1.731, -10.463], [-0.012, 3.612, -10.458], [-7.706, 0.889, -10.438], [-6.117, 3.486, -10.434], [-1.53, 0.955, -10.398], [-3.099, 3.569, -10.343], [-7.638, -0.908, -9.841], [-9.202, 1.821, -9.797], [-3.132, 1.767, -9.789], [-6.126, 1.744, -9.728], [-1.597, 4.523, -9.741], [-10.765, -0.831, -9.728], [-4.643, -0.903, -9.687], [-7.692, -0.887, -7.908], [-9.237, 1.797, -7.896], [-3.089, 1.773, -7.873], [-6.158, 1.764, -7.851], [-1.54, 4.459, -7.864], [-10.768, -0.86, -7.858], [-4.626, -0.887, -7.825], [-7.696, 2.676, -7.252], [-9.217, 0.016, -7.256], [-1.554, 2.675, -7.243], [-10.766, -2.65, -7.242], [-4.619, 2.657, -7.224], [-6.17, -0.006, -7.225], [-3.084, 0.011, -7.223], [-9.228, 0.008, -5.356], [-6.161, -0.001, -5.337], [-7.695, 2.67, -5.352], [-3.078, 0.002, -5.335], [-4.618, 2.662, -5.336], [0.0, 0.007, -5.349], [-1.542, 2.67, -5.348], [0.001, 1.784, -4.724], [-7.696, -0.886, -4.718], [-9.23, 1.781, -4.722], [-4.619, -0.889, -4.716], [-6.159, 1.777, -4.718], [-1.538, 4.445, -4.718], [-3.078, 1.778, -4.715], [0.0, 1.776, -2.831], [-7.692, -0.888, -2.831], [-9.23, 1.776, -2.831], [-4.615, -0.888, -2.831], [-6.153, 1.776, -2.831], [-1.538, 4.441, -2.831], [-3.077, 1.776, -2.831], [-1.538, 0.888, -2.204], [-9.23, -1.776, -2.204], [0.0, 3.553, -2.204], [-6.153, 3.553, -2.204], [-7.692, 0.888, -2.204], [-3.077, 3.553, -2.204], [-4.615, 0.888, -2.204], [-1.538, 0.888, -0.317], [-9.23, -1.776, -0.317], [0.0, 3.553, -0.317], [-6.153, 3.553, -0.317], [-7.692, 0.888, -0.317], [-3.077, 3.553, -0.317], [-4.615, 0.888, -0.317], [-9.23, 0.0, 0.314], [-6.153, 0.0, 0.314], [-7.692, 2.664, 0.314], [-3.077, 0.0, 0.314], [-4.615, 2.664, 0.314], [0.0, 0.0, 0.314], [-1.538, 2.664, 0.314], [-9.23, 0.0, 2.206], [-6.153, 0.0, 2.206], [-7.692, 2.664, 2.206], [-3.077, 0.0, 2.206], [-4.615, 2.664, 2.206], [0.0, 0.0, 2.206], [-1.538, 2.664, 2.206], [-1.538, 0.888, 2.831], [-9.23, -1.776, 2.831], [0.0, 3.553, 2.831], [-6.153, 3.553, 2.831], [-7.692, 0.888, 2.831], [-3.077, 3.553, 2.831], [-4.615, 0.888, 2.831], [-1.538, 0.876, 4.734], [-9.238, -1.775, 4.714], [-0.007, 3.542, 4.723], [-6.147, 3.554, 4.707], [-7.693, 0.895, 4.703], [-3.066, 3.541, 4.731], [-4.601, 0.878, 4.716], [-0.009, 1.768, 5.366], [-7.693, -0.881, 5.315], [-9.242, 1.775, 5.33], [-4.602, -0.901, 5.349], [-6.138, 1.772, 5.316], [-1.533, 4.431, 5.379], [-3.069, 1.766, 5.372], [-7.692, -0.882, 7.177], [-6.132, 1.762, 7.179], [-9.243, 1.773, 7.204], [-4.596, -0.914, 7.238], [-3.068, 1.76, 7.281], [-0.013, 1.768, 7.279], [-1.526, 4.431, 7.298], [-7.677, 2.656, 7.743], [-6.142, -0.017, 7.816], [-9.227, 0.001, 7.844], [-4.618, 2.64, 7.884], [-3.077, -0.021, 7.923], [-10.748, 2.662, 7.923], [-1.548, 2.66, 7.947], [-7.66, 2.649, 9.559], [-6.14, -0.034, 9.675], [-9.222, 0.015, 9.723], [-4.646, 2.618, 9.813], [-3.089, -0.044, 9.833], [-1.549, 2.666, 9.898], [-10.7, -2.646, 9.901], [-7.691, -0.949, 10.269], [-6.236, 1.718, 10.28], [-9.071, 1.772, 10.32], [-3.116, 1.717, 10.474], [-1.517, 4.492, 10.502], [-4.679, -0.936, 10.501], [-10.714, -0.819, 10.521], [-6.899, 1.612, 12.14], [-8.276, 1.876, 12.157], [-4.851, -1.002, 12.34], [-10.689, -0.678, 12.363], [-1.949, 2.941, 12.73], [-10.283, 2.466, 12.789], [-7.218, -0.918, 12.825], [-4.849, 1.246, 12.851], [-7.548, 1.765, 14.316], [-2.099, 0.413, 14.3], [-10.153, -0.295, 14.383], [-4.705, 3.831, 14.398], [-7.881, -0.361, 15.066], [-2.471, 3.647, 15.038], [-4.277, 0.613, 15.096], [-6.984, -1.487, 15.109], [-1.639, 2.494, 15.081], [-10.662, -2.404, 15.101], [-9.743, 1.839, 15.111], [-5.22, 1.686, 15.114], [-0.826, 1.34, 16.585], [-8.769, 0.785, 16.589], [-3.322, -0.488, 16.583], [-6.161, 2.726, 16.59], [-0.711, 4.022, 16.59], [-8.836, -1.884, 16.583], [-3.446, 2.157, 16.593], [-6.088, 0.079, 16.573], [-10.618, -2.366, 18.07], [-7.916, -0.353, 18.069], [-2.519, 3.652, 18.085], [-5.221, 1.65, 18.068], [-1.624, 2.521, 18.084], [-9.703, 1.853, 18.07], [-4.304, 0.541, 18.07], [-7.002, -1.466, 18.067], [-2.075, 0.421, 18.869], [-10.152, -0.257, 18.849], [-4.765, 3.76, 18.843], [-7.461, 1.754, 18.85], [-10.154, 2.412, 20.331], [-7.46, -0.913, 20.323], [-2.072, 3.084, 20.336], [-4.763, 1.089, 20.326], [-1.614, -0.144, 21.128], [-9.703, -0.814, 21.112], [-4.306, 3.19, 21.102], [-7.008, 1.19, 21.106], [-10.604, 0.312, 21.114], [-7.916, 2.311, 21.108], [-2.522, 0.979, 21.125], [-5.212, -1.018, 21.101], [-0.724, 4.086, 22.617], [-8.809, -1.917, 22.593], [-3.414, 2.077, 22.596], [-6.113, 0.083, 22.572], [-0.727, 1.423, 22.61], [-8.811, 0.75, 22.593], [-3.412, -0.588, 22.599], [-6.108, 2.75, 22.582], [-10.602, 0.33, 24.108], [-7.896, 2.321, 24.061], [-2.509, 0.978, 24.106], [-5.222, -1.031, 24.062], [-1.61, -0.148, 24.108], [-9.711, -0.803, 24.112], [-4.318, 3.173, 24.065], [-7.008, 1.194, 24.06], [-2.085, 3.078, 24.882], [-10.131, 2.423, 24.846], [-4.757, 1.06, 24.803], [-7.467, -0.892, 24.815]]}}, {"contact_face": "(001)", "contact_strains_percent": [0.5, -0.8], "area_angstrom2": 73.8, "formula": "C129Co10Sc39Si81", "electron_barrier_eV": 0.96, "hole_barrier_eV": 1.95, "interface_energy_J_per_m2": 1.61, "rough_electron_barrier_at_the_opposite_face_eV": 0.64, "k_mesh": [4, 4, 1], "largest_force_eV_per_angstrom": 0.083, "relaxation_settled": true, "thickest_mixed_layer_angstrom": 0.0, "contact_atoms": 97, "contact_atoms_over_3.6_angstrom_from_the_semiconductors": 71, "structure_from_the_learned_potential": {"lattice_angstrom": [[-1.538, 7.993, 0.0], [-9.23, 0.0, 0.0], [2.589, -3.303, 37.865]], "species": ["C", "C", "C", "C", "C", "C", "C", "C", "C", "C", "Sc", "Sc", "Sc", "Sc", "Sc", "Sc", "Sc", "Sc", "Sc", "C", "C", "C", "C", "C", "C", "C", "C", "C", "Si", "Si", "Si", "Si", "Si", "Si", "Si", "Si", "Si", "C", "C", "C", "C", "C", "C", "C", "C", "C", "Si", "Si", "Si", "Si", "Si", "Si", "Si", "Si", "Si", "C", "C", "C", "C", "C", "C", "C", "C", "C", "Si", "Si", "Si", "Si", "Si", "Si", "Si", "Si", "Si", "C", "C", "C", "C", "C", "C", "C", "C", "C", "Si", "Si", "Si", "Si", "Si", "Si", "Si", "Si", "Si", "C", "C", "C", "C", "C", "C", "C", "C", "C", "Si", "Si", "Si", "Si", "Si", "Si", "Si", "Si", "Si", "C", "C", "C", "C", "C", "C", "C", "C", "C", "Si", "Si", "Si", "Si", "Si", "Si", "Si", "Si", "Si", "C", "C", "C", "C", "C", "C", "C", "C", "C", "Si", "Si", "Si", "Si", "Si", "Si", "Si", "Si", "Si", "C", "C", "C", "C", "C", "C", "C", "C", "C", "Si", "Si", "Si", "Si", "Si", "Si", "Si", "Si", "Si", "C", "C", "C", "C", "C", "C", "C", "C", "C", "Si", "Si", "Si", "Si", "Si", "Si", "Si", "Si", "Si", "C", "C", "C", "C", "C", "C", "C", "C", "Sc", "Sc", "Sc", "Sc", "Sc", "Sc", "Sc", "Sc", "Sc", "Sc", "C", "C", "C", "C", "C", "C", "C", "C", "C", "C", "Co", "Co", "Co", "Co", "Co", "Sc", "Sc", "Sc", "Sc", "Sc", "C", "C", "C", "C", "C", "C", "C", "C", "C", "C", "Sc", "Sc", "Sc", "Sc", "Sc", "Sc", "Sc", "Sc", "Sc", "Sc", "C", "C", "C", "C", "C", "C", "C", "C", "C", "C", "Co", "Co", "Co", "Co", "Co", "Sc", "Sc", "Sc", "Sc", "Sc"], "cartesian_positions_angstrom": [[-7.755, 6.909, -13.905], [-7.496, 3.624, -13.9], [-5.032, 2.401, -13.822], [-8.661, 0.144, -13.8], [-3.738, 5.589, -13.783], [-2.277, 4.964, -13.768], [-8.92, 3.808, -13.834], [-0.833, 0.746, -13.738], [-3.606, 1.842, -13.729], [-6.337, 6.775, -13.787], [-5.828, 4.811, -12.915], [-1.572, 2.795, -12.86], [-4.477, 7.764, -12.858], [-9.434, 5.738, -12.876], [-7.634, 7.985, -12.08], [-7.819, 2.681, -12.01], [-4.455, 2.539, -11.793], [-0.102, 0.069, -11.766], [-3.047, 5.302, -11.77], [-6.17, 3.547, -10.508], [-7.701, 6.258, -10.492], [-4.623, 6.213, -10.447], [-1.528, 6.212, -10.407], [-9.217, 3.552, -10.434], [-7.702, 0.895, -10.406], [-4.603, 0.861, -10.398], [-3.037, 3.527, -10.38], [-1.555, 0.894, -10.354], [-7.691, 4.505, -9.834], [-6.136, 7.076, -9.795], [-4.673, 4.453, -9.75], [-9.212, 7.072, -9.748], [-1.475, 4.41, -9.742], [-6.174, 1.767, -9.731], [-3.138, 7.12, -9.698], [-9.265, 1.827, -9.704], [-3.034, 1.741, -9.692], [-7.688, 4.448, -7.92], [-6.157, 7.1, -7.893], [-4.621, 4.434, -7.88], [-9.23, 7.109, -7.874], [-1.531, 4.438, -7.868], [-6.156, 1.784, -7.869], [-3.08, 7.097, -7.844], [-9.23, 1.779, -7.846], [-3.083, 1.772, -7.837], [-6.161, 5.331, -7.242], [-9.221, 5.329, -7.238], [-7.689, 7.99, -7.237], [-7.692, 2.682, -7.237], [-3.075, 5.317, -7.231], [-4.619, 2.665, -7.222], [-10.765, 7.99, -7.222], [-4.628, 7.984, -7.215], [-1.54, 2.666, -7.208], [-7.692, 7.994, -5.352], [-7.692, 2.67, -5.352], [-9.228, 5.328, -5.352], [-4.62, 7.99, -5.339], [-4.618, 2.665, -5.343], [-6.156, 5.328, -5.355], [-0.0, -0.002, -5.343], [-1.54, 2.664, -5.335], [-3.078, 5.324, -5.349], [-9.228, 7.104, -4.716], [-9.228, 1.777, -4.714], [-1.537, 4.442, -4.712], [-6.157, 7.103, -4.713], [-6.156, 1.777, -4.716], [-7.691, 4.443, -4.714], [-3.078, 7.102, -4.714], [-3.079, 1.775, -4.71], [-4.618, 4.441, -4.714], [-9.23, 7.105, -2.831], [-9.23, 1.776, -2.831], [-1.538, 4.441, -2.831], [-6.153, 7.105, -2.831], [-6.153, 1.776, -2.831], [-7.692, 4.441, -2.831], [-3.077, 7.105, -2.831], [-3.077, 1.776, -2.831], [-4.615, 4.441, -2.831], [-1.538, 6.217, -2.204], [-1.538, 0.888, -2.204], [-3.077, 3.553, -2.204], [-7.692, 6.217, -2.204], [-7.692, 0.888, -2.204], [-9.23, 3.553, -2.204], [-4.615, 6.217, -2.204], [-4.615, 0.888, -2.204], [-6.153, 3.553, -2.204], [-1.538, 6.217, -0.317], [-1.538, 0.888, -0.317], [-3.077, 3.553, -0.317], [-7.692, 6.217, -0.317], [-7.692, 0.888, -0.317], [-9.23, 3.553, -0.317], [-4.615, 6.217, -0.317], [-4.615, 0.888, -0.317], [-6.153, 3.553, -0.317], [-7.692, 7.993, 0.314], [-7.692, 2.664, 0.314], [-9.23, 5.329, 0.314], [-4.615, 7.993, 0.314], [-4.615, 2.664, 0.314], [-6.153, 5.329, 0.314], [0.0, 0.0, 0.314], [-1.538, 2.664, 0.314], [-3.077, 5.329, 0.314], [-7.692, 7.993, 2.206], [-7.692, 2.664, 2.206], [-9.23, 5.329, 2.206], [-4.615, 7.993, 2.206], [-4.615, 2.664, 2.206], [-6.153, 5.329, 2.206], [0.0, 0.0, 2.206], [-1.538, 2.664, 2.206], [-3.077, 5.329, 2.206], [-1.538, 6.217, 2.831], [-1.538, 0.888, 2.831], [-3.077, 3.553, 2.831], [-7.692, 6.217, 2.831], [-7.692, 0.888, 2.831], [-9.23, 3.553, 2.831], [-4.615, 6.217, 2.831], [-4.615, 0.888, 2.831], [-6.153, 3.553, 2.831], [-1.545, 6.218, 4.717], [-1.532, 0.893, 4.729], [-3.084, 3.551, 4.715], [-7.688, 6.216, 4.734], [-7.694, 0.888, 4.715], [-9.225, 3.546, 4.731], [-4.608, 6.225, 4.727], [-4.618, 0.888, 4.724], [-6.149, 3.552, 4.716], [-9.242, 7.109, 5.335], [-9.22, 1.769, 5.367], [-1.546, 4.436, 5.325], [-6.144, 7.108, 5.355], [-6.163, 1.777, 5.338], [-7.678, 4.431, 5.35], [-3.071, 7.117, 5.363], [-3.077, 1.774, 5.34], [-4.618, 4.448, 5.34], [-1.555, 4.434, 7.198], [-9.251, 7.106, 7.217], [-3.078, 1.78, 7.226], [-6.174, 1.77, 7.229], [-4.627, 4.452, 7.233], [-7.664, 4.427, 7.252], [-6.134, 7.115, 7.258], [-3.07, 7.128, 7.277], [-9.213, 1.761, 7.288], [-9.232, 5.315, 7.77], [-4.632, 2.662, 7.814], [-7.707, 7.975, 7.818], [-1.534, 2.66, 7.842], [-3.085, 5.339, 7.847], [-6.144, 5.352, 7.894], [-3.06, 0.031, 7.914], [-7.687, 2.658, 7.925], [-10.762, 7.983, 7.958], [-9.224, 5.286, 9.598], [-4.679, 2.667, 9.674], [-7.736, 7.947, 9.678], [-1.52, 2.668, 9.717], [-3.114, 5.341, 9.73], [-3.049, 0.098, 9.862], [-6.145, 5.401, 9.864], [-7.684, 2.656, 9.922], [-10.754, 7.952, 9.965], [-1.533, 4.462, 10.244], [-4.62, 4.411, 10.348], [-6.132, 1.675, 10.363], [-9.183, 6.946, 10.378], [-3.115, 1.985, 10.378], [-7.736, 4.494, 10.373], [-6.18, 7.259, 10.393], [-3.118, 7.054, 10.577], [-9.287, 1.804, 10.58], [-4.369, 3.994, 12.169], [-5.817, 1.044, 12.178], [-8.046, 4.943, 12.19], [-3.418, 2.958, 12.198], [-6.452, 7.956, 12.204], [-8.961, 6.019, 12.219], [-9.397, 1.906, 12.439], [-3.2, 6.879, 12.444], [-10.276, 7.713, 12.8], [-7.281, 2.795, 12.795], [-5.572, 5.903, 12.834], [-2.733, 0.973, 12.914], [-1.729, 4.42, 12.922], [-5.652, 0.372, 14.318], [-4.362, 3.44, 14.336], [-8.411, 5.31, 14.375], [-0.395, 2.025, 14.567], [-3.191, 6.704, 14.589], [-6.446, 6.216, 15.118], [-6.367, 2.531, 15.116], [-5.136, 5.649, 15.138], [-7.676, 3.082, 15.142], [-2.464, 4.599, 15.162], [-3.691, 1.376, 15.156], [-1.094, 4.146, 15.167], [-9.142, 7.372, 15.17], [-10.473, 7.85, 15.202], [-2.343, 0.894, 15.208], [-5.022, 1.972, 16.606], [-9.0, 3.622, 16.644], [-3.81, 5.116, 16.641], [-7.794, 6.783, 16.616], [-1.023, 0.38, 16.681], [-6.402, 4.369, 16.643], [-1.166, 5.963, 16.676], [-5.205, 7.555, 16.667], [-7.611, 1.192, 16.672], [-2.415, 2.776, 16.673], [-3.701, 1.44, 18.118], [-7.695, 3.058, 18.122], [-2.467, 4.641, 18.127], [-6.474, 6.23, 18.113], [-10.461, 7.849, 18.129], [-6.348, 2.512, 18.12], [-1.117, 4.107, 18.129], [-5.122, 5.694, 18.115], [-9.12, 7.304, 18.124], [-2.355, 0.902, 18.129], [-4.408, 3.564, 18.895], [-8.407, 5.182, 18.896], [-3.176, 6.759, 18.887], [-5.642, 0.378, 18.889], [-0.405, 1.984, 18.891], [-7.042, 2.775, 20.37], [-1.783, 4.384, 20.385], [-5.793, 5.968, 20.355], [-9.802, 7.56, 20.386], [-3.002, 1.175, 20.37], [-5.069, 3.871, 21.106], [-9.08, 5.437, 21.167], [-3.826, 7.057, 21.131], [-6.337, 0.599, 21.119], [-1.066, 2.259, 21.156], [-7.759, 4.884, 21.14], [-2.503, 6.509, 21.165], [-4.978, 0.082, 21.101], [-8.981, 1.7, 21.159], [-3.71, 3.354, 21.131], [-6.425, 4.323, 22.594], [-1.171, 5.979, 22.671], [-5.159, 7.626, 22.574], [-7.662, 1.107, 22.622], [-2.387, 2.855, 22.625], [-7.706, 6.71, 22.644], [-1.054, 0.399, 22.723], [-5.027, 1.97, 22.464], [-8.993, 3.546, 22.728], [-3.867, 5.229, 22.645]]}, "structure_relaxed_in_r2scan": {"lattice_angstrom": [[-1.538, 7.993, 0.0], [-9.23, 0.0, 0.0], [2.624, -3.295, 37.923]], "species": ["C", "C", "C", "C", "C", "C", "C", "C", "C", "C", "Sc", "Sc", "Sc", "Sc", "Sc", "Sc", "Sc", "Sc", "Sc", "C", "C", "C", "C", "C", "C", "C", "C", "C", "Si", "Si", "Si", "Si", "Si", "Si", "Si", "Si", "Si", "C", "C", "C", "C", "C", "C", "C", "C", "C", "Si", "Si", "Si", "Si", "Si", "Si", "Si", "Si", "Si", "C", "C", "C", "C", "C", "C", "C", "C", "C", "Si", "Si", "Si", "Si", "Si", "Si", "Si", "Si", "Si", "C", "C", "C", "C", "C", "C", "C", "C", "C", "Si", "Si", "Si", "Si", "Si", "Si", "Si", "Si", "Si", "C", "C", "C", "C", "C", "C", "C", "C", "C", "Si", "Si", "Si", "Si", "Si", "Si", "Si", "Si", "Si", "C", "C", "C", "C", "C", "C", "C", "C", "C", "Si", "Si", "Si", "Si", "Si", "Si", "Si", "Si", "Si", "C", "C", "C", "C", "C", "C", "C", "C", "C", "Si", "Si", "Si", "Si", "Si", "Si", "Si", "Si", "Si", "C", "C", "C", "C", "C", "C", "C", "C", "C", "Si", "Si", "Si", "Si", "Si", "Si", "Si", "Si", "Si", "C", "C", "C", "C", "C", "C", "C", "C", "C", "Si", "Si", "Si", "Si", "Si", "Si", "Si", "Si", "Si", "C", "C", "C", "C", "C", "C", "C", "C", "Sc", "Sc", "Sc", "Sc", "Sc", "Sc", "Sc", "Sc", "Sc", "Sc", "C", "C", "C", "C", "C", "C", "C", "C", "C", "C", "Co", "Co", "Co", "Co", "Co", "Sc", "Sc", "Sc", "Sc", "Sc", "C", "C", "C", "C", "C", "C", "C", "C", "C", "C", "Sc", "Sc", "Sc", "Sc", "Sc", "Sc", "Sc", "Sc", "Sc", "Sc", "C", "C", "C", "C", "C", "C", "C", "C", "C", "C", "Co", "Co", "Co", "Co", "Co", "Sc", "Sc", "Sc", "Sc", "Sc"], "cartesian_positions_angstrom": [[-7.809, 6.94, -13.951], [-7.505, 3.602, -13.948], [-5.055, 2.411, -13.844], [-8.711, 0.095, -13.846], [-3.757, 5.549, -13.817], [-2.326, 4.965, -13.819], [-8.938, 3.791, -13.861], [-0.873, 0.702, -13.772], [-3.635, 1.855, -13.769], [-6.382, 6.776, -13.822], [-5.839, 4.769, -13.043], [-1.602, 2.81, -13.022], [-4.523, 7.743, -12.984], [-9.508, 5.779, -13.04], [-7.631, 7.961, -12.116], [-7.853, 2.728, -12.046], [-4.44, 2.534, -11.813], [-0.144, 0.105, -11.789], [-3.072, 5.326, -11.787], [-6.154, 3.54, -10.503], [-7.691, 6.253, -10.469], [-4.604, 6.219, -10.416], [-1.515, 6.221, -10.417], [-9.211, 3.543, -10.41], [-7.689, 0.896, -10.434], [-4.6, 0.866, -10.398], [-3.034, 3.533, -10.385], [-1.538, 0.891, -10.323], [-7.688, 4.5, -9.836], [-6.132, 7.081, -9.801], [-4.663, 4.452, -9.759], [-9.206, 7.077, -9.767], [-1.47, 4.418, -9.768], [-6.168, 1.767, -9.748], [-3.12, 7.12, -9.697], [-9.246, 1.824, -9.706], [-3.025, 1.75, -9.71], [-7.68, 4.448, -7.912], [-6.149, 7.104, -7.888], [-4.617, 4.435, -7.876], [-9.227, 7.113, -7.876], [-1.528, 4.442, -7.875], [-6.153, 1.783, -7.871], [-3.071, 7.097, -7.835], [-9.22, 1.775, -7.839], [-3.079, 1.776, -7.841], [-6.156, 5.334, -7.245], [-9.219, 5.33, -7.249], [-7.684, 7.99, -7.245], [-7.687, 2.681, -7.239], [-3.068, 5.318, -7.236], [-4.614, 2.664, -7.23], [-10.758, 7.991, -7.223], [-4.622, 7.988, -7.222], [-1.535, 2.669, -7.222], [-7.69, 7.996, -5.35], [-7.688, 2.671, -5.347], [-9.225, 5.329, -5.352], [-4.616, 7.992, -5.337], [-4.616, 2.666, -5.343], [-6.152, 5.33, -5.35], [0.004, -0.001, -5.338], [-1.537, 2.665, -5.337], [-3.076, 5.323, -5.345], [-9.226, 7.104, -4.717], [-9.226, 1.778, -4.716], [-1.535, 4.441, -4.716], [-6.154, 7.105, -4.716], [-6.153, 1.778, -4.717], [-7.689, 4.444, -4.717], [-3.075, 7.102, -4.715], [-3.077, 1.776, -4.714], [-4.616, 4.442, -4.716], [-9.23, 7.105, -2.831], [-9.23, 1.776, -2.831], [-1.538, 4.441, -2.831], [-6.153, 7.105, -2.831], [-6.153, 1.776, -2.831], [-7.692, 4.441, -2.831], [-3.077, 7.105, -2.831], [-3.077, 1.776, -2.831], [-4.615, 4.441, -2.831], [-1.538, 6.217, -2.204], [-1.538, 0.888, -2.204], [-3.077, 3.553, -2.204], [-7.692, 6.217, -2.204], [-7.692, 0.888, -2.204], [-9.23, 3.553, -2.204], [-4.615, 6.217, -2.204], [-4.615, 0.888, -2.204], [-6.153, 3.553, -2.204], [-1.538, 6.217, -0.317], [-1.538, 0.888, -0.317], [-3.077, 3.553, -0.317], [-7.692, 6.217, -0.317], [-7.692, 0.888, -0.317], [-9.23, 3.553, -0.317], [-4.615, 6.217, -0.317], [-4.615, 0.888, -0.317], [-6.153, 3.553, -0.317], [-7.692, 7.993, 0.314], [-7.692, 2.664, 0.314], [-9.23, 5.329, 0.314], [-4.615, 7.993, 0.314], [-4.615, 2.664, 0.314], [-6.153, 5.329, 0.314], [0.0, 0.0, 0.314], [-1.538, 2.664, 0.314], [-3.077, 5.329, 0.314], [-7.692, 7.993, 2.206], [-7.692, 2.664, 2.206], [-9.23, 5.329, 2.206], [-4.615, 7.993, 2.206], [-4.615, 2.664, 2.206], [-6.153, 5.329, 2.206], [0.0, 0.0, 2.206], [-1.538, 2.664, 2.206], [-3.077, 5.329, 2.206], [-1.538, 6.217, 2.831], [-1.538, 0.888, 2.831], [-3.077, 3.553, 2.831], [-7.692, 6.217, 2.831], [-7.692, 0.888, 2.831], [-9.23, 3.553, 2.831], [-4.615, 6.217, 2.831], [-4.615, 0.888, 2.831], [-6.153, 3.553, 2.831], [-1.544, 6.218, 4.713], [-1.532, 0.893, 4.725], [-3.082, 3.552, 4.711], [-7.689, 6.218, 4.729], [-7.693, 0.89, 4.711], [-9.226, 3.55, 4.727], [-4.607, 6.224, 4.722], [-4.617, 0.889, 4.719], [-6.148, 3.553, 4.71], [-9.242, 7.111, 5.334], [-9.22, 1.773, 5.365], [-1.547, 4.439, 5.329], [-6.143, 7.109, 5.348], [-6.161, 1.779, 5.336], [-7.678, 4.434, 5.346], [-3.069, 7.117, 5.362], [-3.076, 1.777, 5.34], [-4.616, 4.448, 5.34], [-1.552, 4.44, 7.197], [-9.249, 7.109, 7.211], [-3.076, 1.787, 7.22], [-6.17, 1.774, 7.221], [-4.622, 4.451, 7.226], [-7.666, 4.433, 7.24], [-6.134, 7.12, 7.243], [-3.067, 7.126, 7.268], [-9.213, 1.768, 7.279], [-9.232, 5.318, 7.781], [-4.63, 2.663, 7.818], [-7.704, 7.98, 7.812], [-1.531, 2.671, 7.85], [-3.082, 5.34, 7.86], [-6.141, 5.356, 7.883], [-3.058, 0.036, 7.901], [-7.685, 2.665, 7.918], [-10.761, 7.989, 7.949], [-9.227, 5.293, 9.602], [-4.68, 2.666, 9.676], [-7.733, 7.959, 9.665], [-1.528, 2.687, 9.714], [-3.117, 5.343, 9.732], [-3.057, 0.097, 9.839], [-6.146, 5.404, 9.841], [-7.687, 2.668, 9.903], [-10.761, 7.967, 9.953], [-1.536, 4.477, 10.319], [-4.625, 4.417, 10.344], [-6.138, 1.684, 10.368], [-9.179, 6.967, 10.349], [-3.106, 1.972, 10.355], [-7.724, 4.506, 10.362], [-6.178, 7.26, 10.377], [-3.132, 7.059, 10.56], [-9.298, 1.827, 10.578], [-4.422, 3.995, 12.174], [-5.845, 1.052, 12.184], [-8.026, 4.934, 12.199], [-3.429, 3.005, 12.224], [-6.466, 7.97, 12.201], [-8.944, 5.986, 12.253], [-9.427, 1.945, 12.436], [-3.238, 6.922, 12.43], [-10.333, 7.679, 12.773], [-7.289, 2.793, 12.883], [-5.609, 5.917, 12.905], [-2.799, 0.976, 12.963], [-1.657, 4.284, 12.959], [-5.656, 0.394, 14.311], [-4.348, 3.471, 14.354], [-8.424, 5.307, 14.398], [-0.405, 1.983, 14.586], [-3.174, 6.688, 14.58], [-6.46, 6.181, 15.134], [-6.372, 2.539, 15.143], [-5.112, 5.697, 15.175], [-7.705, 3.049, 15.188], [-2.459, 4.579, 15.197], [-3.707, 1.353, 15.173], [-1.091, 4.114, 15.216], [-9.136, 7.356, 15.206], [-10.474, 7.824, 15.213], [-2.344, 0.89, 15.229], [-5.034, 1.976, 16.636], [-9.006, 3.602, 16.676], [-3.805, 5.133, 16.675], [-7.8, 6.784, 16.648], [-1.028, 0.364, 16.703], [-6.408, 4.372, 16.638], [-1.172, 5.95, 16.695], [-5.207, 7.555, 16.658], [-7.625, 1.184, 16.679], [-2.419, 2.759, 16.683], [-3.702, 1.43, 18.137], [-7.695, 3.047, 18.133], [-2.467, 4.63, 18.148], [-6.467, 6.233, 18.129], [-10.466, 7.834, 18.144], [-6.352, 2.512, 18.13], [-1.115, 4.097, 18.146], [-5.126, 5.692, 18.131], [-9.12, 7.302, 18.141], [-2.357, 0.892, 18.142], [-4.411, 3.565, 18.91], [-8.405, 5.173, 18.912], [-3.179, 6.76, 18.906], [-5.644, 0.373, 18.908], [-0.408, 1.974, 18.914], [-7.038, 2.769, 20.385], [-1.791, 4.378, 20.395], [-5.795, 5.968, 20.376], [-9.796, 7.554, 20.4], [-3.012, 1.173, 20.386], [-5.074, 3.853, 21.124], [-9.077, 5.43, 21.183], [-3.824, 7.048, 21.152], [-6.332, 0.603, 21.138], [-1.07, 2.245, 21.17], [-7.762, 4.884, 21.156], [-2.507, 6.502, 21.182], [-4.977, 0.086, 21.125], [-8.98, 1.695, 21.173], [-3.718, 3.341, 21.144], [-6.426, 4.326, 22.591], [-1.177, 5.953, 22.655], [-5.167, 7.608, 22.587], [-7.662, 1.097, 22.608], [-2.384, 2.857, 22.617], [-7.705, 6.702, 22.699], [-1.062, 0.398, 22.736], [-5.027, 1.973, 22.505], [-9.0, 3.535, 22.738], [-3.877, 5.234, 22.694]]}}, {"contact_face": "(001)", "contact_strains_percent": [2.7, -5.7], "area_angstrom2": 57.4, "formula": "C109Co10Sc38Si64", "electron_barrier_eV": 0.75, "hole_barrier_eV": 2.15, "interface_energy_J_per_m2": 1.33, "rough_electron_barrier_at_the_opposite_face_eV": 0.87, "k_mesh": [4, 4, 1], "largest_force_eV_per_angstrom": 0.042, "relaxation_settled": true, "thickest_mixed_layer_angstrom": 0.0, "contact_atoms": 93, "contact_atoms_over_3.6_angstrom_from_the_semiconductors": 64, "structure_from_the_learned_potential": {"lattice_angstrom": [[-1.538, 7.993, 0.0], [-6.153, -5.329, 0.0], [-0.87, -3.387, 41.015]], "species": ["Sc", "Sc", "Sc", "Sc", "C", "C", "C", "C", "C", "C", "C", "C", "Co", "Co", "Sc", "Sc", "Sc", "Sc", "Sc", "Sc", "C", "C", "C", "C", "C", "C", "C", "Si", "Si", "Si", "Si", "Si", "Si", "Si", "C", "C", "C", "C", "C", "C", "C", "Si", "Si", "Si", "Si", "Si", "Si", "Si", "C", "C", "C", "C", "C", "C", "C", "Si", "Si", "Si", "Si", "Si", "Si", "Si", "C", "C", "C", "C", "C", "C", "C", "Si", "Si", "Si", "Si", "Si", "Si", "Si", "C", "C", "C", "C", "C", "C", "C", "Si", "Si", "Si", "Si", "Si", "Si", "Si", "C", "C", "C", "C", "C", "C", "C", "Si", "Si", "Si", "Si", "Si", "Si", "Si", "C", "C", "C", "C", "C", "C", "C", "Si", "Si", "Si", "Si", "Si", "Si", "Si", "C", "C", "C", "C", "C", "C", "C", "Si", "Si", "Si", "Si", "Si", "Si", "Si", "C", "C", "C", "C", "C", "C", "C", "Si", "Si", "Si", "Si", "Si", "Si", "Si", "C", "C", "C", "C", "Si", "C", "C", "Sc", "Sc", "Sc", "Sc", "Sc", "Sc", "Sc", "Sc", "C", "C", "C", "C", "C", "C", "C", "C", "Co", "Co", "Co", "Co", "Sc", "Sc", "Sc", "Sc", "C", "C", "C", "C", "C", "C", "C", "C", "Sc", "Sc", "Sc", "Sc", "Sc", "Sc", "Sc", "Sc", "C", "C", "C", "C", "C", "C", "C", "C", "Co", "Co", "Co", "Co", "Sc", "Sc", "Sc", "Sc", "C", "C", "C", "C", "C", "C", "C", "C", "Sc", "Sc", "Sc", "Sc"], "cartesian_positions_angstrom": [[-5.222, 4.419, -14.613], [-0.922, 0.912, -14.587], [-4.543, 0.196, -14.558], [-1.736, 5.11, -14.548], [-6.395, 2.65, -13.869], [-5.833, -2.758, -13.838], [-6.147, -1.374, -13.795], [-3.184, 3.392, -13.738], [-3.004, -1.481, -13.745], [-6.289, 1.277, -13.667], [-2.977, 1.893, -13.643], [-1.624, -1.1, -13.622], [-5.059, -3.949, -12.482], [-6.417, -0.069, -12.234], [-1.421, 2.802, -12.185], [-4.684, 2.468, -12.177], [-4.626, -1.874, -12.145], [-1.662, 7.545, -12.096], [-3.327, 5.174, -12.084], [-2.925, 0.176, -12.08], [-6.172, 3.503, -10.478], [-3.089, 3.54, -10.429], [-1.528, 0.885, -10.436], [-4.58, 0.882, -10.403], [-6.162, -1.698, -10.402], [-3.095, -1.757, -10.388], [-1.548, 6.15, -10.387], [-6.139, -3.548, -9.835], [-6.146, 1.716, -9.765], [-4.655, 4.419, -9.757], [-3.059, 1.791, -9.735], [-1.55, 4.429, -9.723], [-1.556, -0.894, -9.723], [-4.632, -0.843, -9.674], [-6.149, -3.544, -7.92], [-6.152, 1.775, -7.887], [-4.624, 4.434, -7.883], [-3.069, 1.774, -7.862], [-1.535, -0.889, -7.86], [-1.551, 4.433, -7.852], [-4.616, -0.882, -7.83], [-6.148, -5.318, -7.249], [-4.623, -2.672, -7.235], [-4.615, 2.659, -7.235], [-1.527, 2.659, -7.232], [-3.085, 5.322, -7.227], [-6.166, 0.003, -7.217], [-3.072, 0.004, -7.213], [-4.619, -2.668, -5.349], [-6.158, 0.003, -5.339], [-3.076, 0.0, -5.337], [-4.615, 2.664, -5.35], [0.001, 0.003, -5.358], [-1.535, 2.661, -5.347], [-3.082, 5.328, -5.345], [-6.154, -3.555, -4.714], [-1.541, 4.439, -4.714], [-4.617, -0.89, -4.714], [-6.154, 1.78, -4.715], [-1.536, -0.888, -4.716], [-3.075, 1.777, -4.714], [-4.618, 4.44, -4.715], [-6.153, -3.553, -2.831], [-1.538, 4.441, -2.831], [-4.615, -0.888, -2.831], [-6.153, 1.776, -2.831], [-1.538, -0.888, -2.831], [-3.077, 1.776, -2.831], [-4.615, 4.441, -2.831], [-1.538, 0.888, -2.204], [-3.077, 3.553, -2.204], [-6.153, -1.776, -2.204], [-1.538, 6.217, -2.204], [-3.077, -1.776, -2.204], [-4.615, 0.888, -2.204], [-6.153, 3.553, -2.204], [-1.538, 0.888, -0.317], [-3.077, 3.553, -0.317], [-6.153, -1.776, -0.317], [-1.538, 6.217, -0.317], [-3.077, -1.776, -0.317], [-4.615, 0.888, -0.317], [-6.153, 3.553, -0.317], [-4.615, -2.664, 0.314], [-6.153, 0.0, 0.314], [-3.077, 0.0, 0.314], [-4.615, 2.664, 0.314], [0.0, 0.0, 0.314], [-1.538, 2.664, 0.314], [-3.077, 5.329, 0.314], [-4.615, -2.664, 2.206], [-6.153, 0.0, 2.206], [-3.077, 0.0, 2.206], [-4.615, 2.664, 2.206], [0.0, 0.0, 2.206], [-1.538, 2.664, 2.206], [-3.077, 5.329, 2.206], [-1.538, 0.888, 2.831], [-3.077, 3.553, 2.831], [-6.153, -1.776, 2.831], [-1.538, 6.217, 2.831], [-3.077, -1.776, 2.831], [-4.615, 0.888, 2.831], [-6.153, 3.553, 2.831], [-1.547, 0.897, 4.725], [-3.074, 3.546, 4.721], [-6.146, -1.779, 4.718], [-1.537, 6.222, 4.733], [-3.072, -1.78, 4.72], [-4.615, 0.895, 4.732], [-6.162, 3.553, 4.719], [-6.163, -3.553, 5.348], [-1.53, 4.432, 5.332], [-4.606, -0.887, 5.334], [-6.151, 1.788, 5.359], [-1.543, -0.874, 5.342], [-3.081, 1.779, 5.372], [-4.618, 4.426, 5.327], [-4.613, 4.417, 7.207], [-4.605, -0.892, 7.219], [-1.522, 4.43, 7.216], [-1.553, -0.864, 7.236], [-6.165, -3.556, 7.253], [-6.147, 1.799, 7.27], [-3.082, 1.778, 7.304], [-3.077, 5.332, 7.757], [-4.601, -2.677, 7.814], [-6.135, 0.008, 7.82], [-1.552, 7.994, 7.887], [-1.538, 2.665, 7.905], [-3.104, -0.004, 7.912], [-4.607, 2.676, 7.942], [-3.072, 5.339, 9.582], [-4.58, -2.715, 9.672], [-6.124, 0.024, 9.688], [-0.034, -0.016, 9.827], [-3.153, -0.04, 9.876], [-1.52, 2.672, 9.876], [-4.586, 2.692, 9.942], [-1.539, 4.537, 10.227], [-1.595, -0.964, 10.33], [-4.761, -1.03, 10.394], [-4.529, 4.543, 10.384], [-6.072, -3.56, 10.385], [-6.155, 1.762, 10.458], [-3.048, 1.728, 10.597], [-3.305, 6.422, 12.154], [-4.025, 5.108, 12.193], [-5.717, -3.181, 12.198], [-5.318, -1.788, 12.236], [-1.522, 5.725, 12.267], [-6.33, 1.637, 12.305], [-2.903, 1.624, 12.471], [-1.455, 3.276, 12.7], [-4.743, 3.092, 12.875], [-3.701, -0.543, 12.915], [-0.524, 0.245, 12.913], [-3.359, 5.532, 14.349], [-5.201, -2.877, 14.374], [-6.166, 0.851, 14.437], [-2.709, 1.588, 14.644], [-1.158, 3.256, 15.194], [-3.675, -1.39, 15.195], [-4.168, -0.068, 15.216], [-4.892, 3.939, 15.188], [-0.601, 0.674, 15.211], [-4.695, 2.546, 15.221], [-1.903, 7.28, 15.19], [-1.436, 4.595, 15.338], [-0.865, 1.946, 16.69], [-1.667, 5.935, 16.679], [-4.422, 1.25, 16.713], [-3.544, -2.726, 16.672], [-2.221, -0.408, 16.717], [-3.054, 3.597, 16.736], [-5.677, -1.082, 16.736], [-6.482, 2.961, 16.692], [-1.15, 3.242, 18.165], [-1.915, 7.236, 18.175], [-4.631, 2.562, 18.18], [-3.818, -1.43, 18.17], [-0.636, 0.638, 18.176], [-1.42, 4.634, 18.176], [-4.107, -0.037, 18.177], [-4.878, 3.964, 18.176], [-2.631, 1.6, 18.962], [-3.395, 5.597, 18.978], [-6.103, 0.934, 18.973], [-5.312, -3.062, 18.973], [-0.519, -0.061, 20.432], [-1.282, 3.931, 20.431], [-3.975, -0.73, 20.424], [-4.745, 3.265, 20.431], [-2.498, 0.905, 21.225], [-3.262, 4.904, 21.23], [-5.955, 0.239, 21.228], [-5.188, -3.756, 21.226], [-1.995, -1.699, 21.232], [-2.758, 2.297, 21.224], [-5.452, -2.364, 21.229], [-6.226, 1.63, 21.227], [-2.266, -0.399, 22.704], [-3.005, 3.602, 22.699], [-5.684, -1.058, 22.701], [-6.474, 2.935, 22.696], [-3.597, -2.724, 22.703], [-4.358, 1.271, 22.7], [-0.901, 1.934, 22.701], [-1.669, 5.936, 22.7], [-2.522, 0.91, 24.19], [-3.246, 4.899, 24.167], [-5.936, 0.25, 24.17], [-5.193, -3.767, 24.177], [-2.018, -1.71, 24.188], [-2.768, 2.302, 24.176], [-5.441, -2.373, 24.196], [-6.206, 1.643, 24.158], [-3.976, -0.737, 25.026], [-4.75, 3.29, 24.955], [-1.224, 3.934, 24.933], [-0.582, -0.074, 24.942]]}, "structure_relaxed_in_r2scan": {"lattice_angstrom": [[-1.538, 7.993, 0.0], [-6.153, -5.329, 0.0], [-0.8, -3.397, 41.033]], "species": ["Sc", "Sc", "Sc", "Sc", "C", "C", "C", "C", "C", "C", "C", "C", "Co", "Co", "Sc", "Sc", "Sc", "Sc", "Sc", "Sc", "C", "C", "C", "C", "C", "C", "C", "Si", "Si", "Si", "Si", "Si", "Si", "Si", "C", "C", "C", "C", "C", "C", "C", "Si", "Si", "Si", "Si", "Si", "Si", "Si", "C", "C", "C", "C", "C", "C", "C", "Si", "Si", "Si", "Si", "Si", "Si", "Si", "C", "C", "C", "C", "C", "C", "C", "Si", "Si", "Si", "Si", "Si", "Si", "Si", "C", "C", "C", "C", "C", "C", "C", "Si", "Si", "Si", "Si", "Si", "Si", "Si", "C", "C", "C", "C", "C", "C", "C", "Si", "Si", "Si", "Si", "Si", "Si", "Si", "C", "C", "C", "C", "C", "C", "C", "Si", "Si", "Si", "Si", "Si", "Si", "Si", "C", "C", "C", "C", "C", "C", "C", "Si", "Si", "Si", "Si", "Si", "Si", "Si", "C", "C", "C", "C", "C", "C", "C", "Si", "Si", "Si", "Si", "Si", "Si", "Si", "C", "C", "C", "C", "Si", "C", "C", "Sc", "Sc", "Sc", "Sc", "Sc", "Sc", "Sc", "Sc", "C", "C", "C", "C", "C", "C", "C", "C", "Co", "Co", "Co", "Co", "Sc", "Sc", "Sc", "Sc", "C", "C", "C", "C", "C", "C", "C", "C", "Sc", "Sc", "Sc", "Sc", "Sc", "Sc", "Sc", "Sc", "C", "C", "C", "C", "C", "C", "C", "C", "Co", "Co", "Co", "Co", "Sc", "Sc", "Sc", "Sc", "C", "C", "C", "C", "C", "C", "C", "C", "Sc", "Sc", "Sc", "Sc"], "cartesian_positions_angstrom": [[-5.276, 4.384, -14.627], [-0.984, 0.922, -14.622], [-4.574, 0.213, -14.608], [-1.768, 5.091, -14.574], [-6.412, 2.62, -13.894], [-5.85, -2.768, -13.848], [-6.236, -1.424, -13.805], [-3.241, 3.374, -13.744], [-3.061, -1.484, -13.752], [-6.304, 1.241, -13.688], [-3.021, 1.899, -13.689], [-1.661, -1.091, -13.616], [-5.136, -3.96, -12.505], [-6.535, -0.118, -12.263], [-1.488, 2.795, -12.172], [-4.754, 2.418, -12.228], [-4.681, -1.866, -12.154], [-1.694, 7.504, -12.144], [-3.386, 5.146, -12.163], [-2.948, 0.185, -12.153], [-6.183, 3.517, -10.485], [-3.097, 3.531, -10.425], [-1.55, 0.883, -10.434], [-4.576, 0.894, -10.357], [-6.171, -1.705, -10.386], [-3.104, -1.762, -10.405], [-1.534, 6.152, -10.404], [-6.145, -3.554, -9.849], [-6.148, 1.731, -9.77], [-4.66, 4.414, -9.78], [-3.075, 1.785, -9.728], [-1.557, 4.432, -9.745], [-1.565, -0.896, -9.754], [-4.638, -0.835, -9.691], [-6.155, -3.548, -7.91], [-6.152, 1.778, -7.876], [-4.626, 4.435, -7.885], [-3.063, 1.778, -7.844], [-1.534, -0.893, -7.872], [-1.55, 4.435, -7.856], [-4.615, -0.886, -7.832], [-6.15, -5.319, -7.256], [-4.626, -2.673, -7.246], [-4.613, 2.662, -7.24], [-1.528, 2.663, -7.234], [-3.084, 5.321, -7.241], [-6.166, 0.002, -7.23], [-3.071, 0.003, -7.226], [-4.617, -2.668, -5.348], [-6.156, 0.003, -5.339], [-3.073, -0.001, -5.338], [-4.615, 2.665, -5.345], [-0.0, 0.003, -5.354], [-1.532, 2.664, -5.34], [-3.081, 5.328, -5.346], [-6.153, -3.554, -4.718], [-1.54, 4.44, -4.719], [-4.616, -0.89, -4.721], [-6.155, 1.78, -4.72], [-1.536, -0.889, -4.72], [-3.074, 1.778, -4.719], [-4.618, 4.441, -4.72], [-6.153, -3.553, -2.831], [-1.538, 4.441, -2.831], [-4.615, -0.888, -2.831], [-6.153, 1.776, -2.831], [-1.538, -0.888, -2.831], [-3.077, 1.776, -2.831], [-4.615, 4.441, -2.831], [-1.538, 0.888, -2.204], [-3.077, 3.553, -2.204], [-6.153, -1.776, -2.204], [-1.538, 6.217, -2.204], [-3.077, -1.776, -2.204], [-4.615, 0.888, -2.204], [-6.153, 3.553, -2.204], [-1.538, 0.888, -0.317], [-3.077, 3.553, -0.317], [-6.153, -1.776, -0.317], [-1.538, 6.217, -0.317], [-3.077, -1.776, -0.317], [-4.615, 0.888, -0.317], [-6.153, 3.553, -0.317], [-4.615, -2.664, 0.314], [-6.153, 0.0, 0.314], [-3.077, 0.0, 0.314], [-4.615, 2.664, 0.314], [0.0, 0.0, 0.314], [-1.538, 2.664, 0.314], [-3.077, 5.329, 0.314], [-4.615, -2.664, 2.206], [-6.153, 0.0, 2.206], [-3.077, 0.0, 2.206], [-4.615, 2.664, 2.206], [0.0, 0.0, 2.206], [-1.538, 2.664, 2.206], [-3.077, 5.329, 2.206], [-1.538, 0.888, 2.831], [-3.077, 3.553, 2.831], [-6.153, -1.776, 2.831], [-1.538, 6.217, 2.831], [-3.077, -1.776, 2.831], [-4.615, 0.888, 2.831], [-6.153, 3.553, 2.831], [-1.547, 0.896, 4.721], [-3.075, 3.545, 4.717], [-6.147, -1.778, 4.713], [-1.539, 6.221, 4.729], [-3.074, -1.779, 4.715], [-4.616, 0.896, 4.728], [-6.162, 3.555, 4.715], [-6.164, -3.552, 5.351], [-1.532, 4.432, 5.333], [-4.608, -0.886, 5.336], [-6.154, 1.79, 5.359], [-1.545, -0.874, 5.344], [-3.082, 1.778, 5.375], [-4.617, 4.428, 5.33], [-4.614, 4.418, 7.2], [-4.609, -0.893, 7.212], [-1.526, 4.429, 7.21], [-1.552, -0.866, 7.23], [-6.163, -3.554, 7.248], [-6.152, 1.799, 7.26], [-3.082, 1.778, 7.299], [-3.079, 5.331, 7.766], [-4.598, -2.676, 7.823], [-6.14, 0.009, 7.824], [-1.554, 7.995, 7.897], [-1.536, 2.667, 7.912], [-3.107, -0.009, 7.913], [-4.611, 2.676, 7.943], [-3.07, 5.336, 9.581], [-4.57, -2.717, 9.669], [-6.129, 0.024, 9.677], [-0.034, -0.021, 9.828], [-3.153, -0.048, 9.861], [-1.513, 2.669, 9.867], [-4.584, 2.683, 9.918], [-1.538, 4.535, 10.234], [-1.602, -0.97, 10.342], [-4.777, -1.034, 10.396], [-4.52, 4.534, 10.401], [-6.059, -3.562, 10.397], [-6.147, 1.755, 10.464], [-3.049, 1.716, 10.593], [-3.277, 6.414, 12.165], [-3.999, 5.06, 12.2], [-5.66, -3.226, 12.207], [-5.363, -1.77, 12.199], [-1.498, 5.706, 12.309], [-6.299, 1.598, 12.301], [-2.887, 1.59, 12.451], [-1.42, 3.238, 12.63], [-4.752, 3.095, 12.913], [-3.673, -0.576, 12.916], [-0.499, 0.239, 12.93], [-3.366, 5.517, 14.323], [-5.194, -2.894, 14.337], [-6.103, 0.831, 14.419], [-2.697, 1.578, 14.615], [-1.146, 3.228, 15.231], [-3.7, -1.423, 15.218], [-4.102, -0.075, 15.24], [-4.894, 3.911, 15.199], [-0.62, 0.638, 15.222], [-4.666, 2.519, 15.242], [-1.873, 7.256, 15.204], [-1.388, 4.562, 15.36], [-0.869, 1.918, 16.697], [-1.644, 5.9, 16.652], [-4.384, 1.231, 16.719], [-3.536, -2.754, 16.68], [-2.205, -0.431, 16.715], [-3.042, 3.573, 16.733], [-5.632, -1.107, 16.741], [-6.465, 2.936, 16.679], [-1.13, 3.211, 18.168], [-1.892, 7.204, 18.157], [-4.623, 2.538, 18.18], [-3.795, -1.455, 18.177], [-0.622, 0.607, 18.165], [-1.402, 4.605, 18.167], [-4.081, -0.055, 18.183], [-4.858, 3.942, 18.172], [-2.613, 1.582, 18.973], [-3.373, 5.575, 18.977], [-6.079, 0.909, 18.974], [-5.294, -3.085, 18.977], [-0.493, -0.088, 20.432], [-1.264, 3.91, 20.433], [-3.953, -0.752, 20.43], [-4.729, 3.245, 20.434], [-2.474, 0.884, 21.23], [-3.248, 4.882, 21.234], [-5.941, 0.215, 21.231], [-5.173, -3.779, 21.228], [-1.97, -1.717, 21.235], [-2.747, 2.278, 21.231], [-5.434, -2.385, 21.23], [-6.203, 1.61, 21.229], [-2.232, -0.417, 22.705], [-2.995, 3.581, 22.706], [-5.678, -1.083, 22.705], [-6.457, 2.915, 22.696], [-3.578, -2.746, 22.715], [-4.34, 1.246, 22.713], [-0.886, 1.914, 22.707], [-1.645, 5.909, 22.707], [-2.504, 0.884, 24.185], [-3.247, 4.874, 24.172], [-5.909, 0.225, 24.167], [-5.174, -3.792, 24.172], [-1.991, -1.726, 24.18], [-2.761, 2.28, 24.182], [-5.429, -2.391, 24.187], [-6.196, 1.621, 24.16], [-3.946, -0.756, 25.034], [-4.734, 3.259, 25.0], [-1.208, 3.911, 24.953], [-0.546, -0.096, 24.947]]}}], "notes_on_the_results": {"notes": ["the search could add or remove atoms at the chemical potentials given, as if from a reservoir, and the interface energy includes what that gained; had the two crystals been their only source, with pure elements left over, the same cells would give 2.34 J/m², or less if those elements reacted in turn"]}, "run_times": ["structure search with the learned potential PET-MAD, 4 runs (216 to 259 atoms): 1,268 to 1,722 s each on 16 vCPUs (AMD EPYC).", "r²SCAN relaxation in our DFT code, 3 runs (216 to 259 atoms): 289 to 424 s each on 16 vCPUs (AMD EPYC).", "r²SCAN single point in our DFT code (216 atoms): 1,362 s on 16 vCPUs (AMD EPYC).", "r²SCAN single point in our DFT code, 2 runs (221 to 259 atoms): 218 to 379 s each on 16 vCPUs (AMD EPYC)."]}